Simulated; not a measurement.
{"material": "amorphous Hf₀.₉B₀.₁O₁.₄₂N₀.₃₅ on Si", "family": "amorphous insulators on silicon, germanium and other cubic channels", "design": {"channel": "Si", "host": "Hf", "guest": "B", "share": 0.1, "nitrogen": 0.2}, "what": "one cell of amorphous Hf₀.₉B₀.₁O₁.₄₂N₀.₃₅", "formula": "Hf35B4N14O55", "method": "Quenched from the melt with the learned potential PET-MAD, which also gave the vibrations, and relaxed with its cell in r²SCAN (our DFT code). The gap with vibrations is from one snapshot, so its difference from the gap at rest is noisy. A gap is at Γ. It passes over one filled level for every 20 anions, and up to as many empty ones that are spread over fewer than ten atoms. The optical permittivity is from r²SCAN in VASP.", "check_against_measurements": {"summary": "This method failed its check, against internal photoemission from one group on 12 channels and photoemission from seven groups on silicon. Between channels, a change in the insulator's conduction edge over the channel's valence edge was 0.68 eV off (root mean square), where 0.5 was allowed and predicting no change gives 0.70. A change of insulator was 0.69 eV off for electrons, against 0.64, and 0.87 for holes, against 0.92. Without silica, both were about twice as far off as predicting no change. Against internal photoemission, the conduction edges of insulators other than silica lay 0.5 eV too low on silicon, on average, and 0.5 eV too high on germanium. Barriers for holes were 0.7 eV too high on average, and Al₂O₃'s and HfO₂'s on silicon 0.9 to 2.3 eV too high. Nine of the alloy channels weren't compared, SiGe among them. The channel's gap, which the barrier for electrons subtracts, is unchecked, as are the density, the permittivity and the bonds.", "properties": {}}, "caveats": ["By our own rule, a cell is partly crystallised if its cations' strongest Bragg peak is over half a perfect crystal's. Glassy ones have 0.15 to 0.4 of it, and some lie between.", "The hybrid's gaps of these glasses can miss those of real films by about 2 eV either way. Silica's is 9.9 eV against a measured 8.9 (Afanas'ev and Stesmans, 2000)."], "quench_ps": 13.8, "partly_crystallised": false, "density_g_cm3": 8.725, "optical_permittivity_zz": 4.423, "gap_ev": {"r2scan": 3.665, "hse06": 4.558, "dielectric_dependent_pbe0": 5.109, "dielectric_dependent_pbe0_with_vibrations": 4.844}, "cations": {"B": {"anions_around": 3.25, "median_bond_angstrom": 1.435}, "Hf": {"anions_around": 6.143, "median_bond_angstrom": 2.122}}, "largest_force_left_ev_angstrom": 0.033, "structure_from_learned_potential": {"lattice_angstrom": [[11.196, 0.0, 0.0], [0.0, 11.196, 0.0], [0.0, 0.0, 11.196]], "sites_fractional": [["O", 0.0181, 0.5047, 0.7573], ["O", 0.1012, 0.2977, 0.2061], ["O", 0.4245, 0.6197, 0.8179], ["O", 0.9016, 0.1318, 0.2499], ["N", 0.7202, 0.6015, 0.0295], ["O", 0.2453, 0.6466, 0.6104], ["Hf", 0.9235, 0.9978, 0.3573], ["Hf", 0.8257, 0.5363, 0.8347], ["Hf", 0.644, 0.7399, 0.6331], ["O", 0.5191, 0.1204, 0.5543], ["Hf", 0.5479, 0.2441, 0.1532], ["O", 0.6528, 0.1259, 0.2237], ["N", 0.0329, 0.1269, 0.4484], ["Hf", 0.2839, 0.261, 0.247], ["Hf", 0.4945, 0.4778, 0.3308], ["O", 0.6063, 0.3834, 0.4596], ["Hf", 0.3267, 0.5259, 0.941], ["O", 0.5668, 0.8255, 0.9533], ["N", 0.9653, 0.2338, 0.8814], ["O", 0.4016, 0.6494, 0.3365], ["Hf", 0.9654, 0.2733, 0.3333], ["Hf", 0.9066, 0.1635, 0.5915], ["Hf", 0.3306, 0.7637, 0.4857], ["O", 0.5219, 0.3926, 0.6672], ["N", 0.7129, 0.3898, 0.8442], ["N", 0.8618, 0.319, 0.4927], ["Hf", 0.41, 0.7615, 0.1953], ["O", 0.1071, 0.822, 0.7916], ["O", 0.6033, 0.4131, 0.1822], ["N", 0.7411, 0.0436, 0.9515], ["B", 0.9037, 0.6962, 0.5204], ["O", 0.427, 0.1012, 0.8551], ["O", 0.1993, 0.6584, 0.9147], ["O", 0.1737, 0.4277, 0.9915], ["Hf", 0.2204, 0.9979, 0.334], ["O", 0.773, 0.9182, 0.2879], ["Hf", 0.7467, 0.5177, 0.1905], ["N", 0.4589, 0.2845, 0.3082], ["O", 0.7524, 0.8804, 0.6963], ["B", 0.2245, 0.9523, 0.5996], ["N", 0.7411, 0.1855, 0.6883], ["O", 0.9121, 0.799, 0.4273], ["O", 0.9622, 0.0261, 0.6997], ["Hf", 0.3214, 0.1068, 0.0056], ["Hf", 0.6956, 0.362, 0.6213], ["Hf", 0.0422, 0.4448, 0.118], ["B", 0.6067, 0.3705, 0.9174], ["O", 0.3736, 0.2607, 0.0827], ["O", 0.341, 0.9034, 0.6186], ["O", 0.6733, 0.6392, 0.7844], ["Hf", 0.3877, 0.077, 0.6839], ["N", 0.9586, 0.9471, 0.9261], ["Hf", 0.5684, 0.6476, 0.9359], ["Hf", 0.2193, 0.5143, 0.381], ["O", 0.3533, 0.8789, 0.3391], ["O", 0.4265, 0.63, 0.0636], ["O", 0.8193, 0.4841, 0.6586], ["O", 0.0658, 0.9073, 0.2835], ["O", 0.5744, 0.8271, 0.22], ["O", 0.05, 0.2841, 0.6629], ["O", 0.4769, 0.6757, 0.5779], ["O", 0.8103, 0.0422, 0.4961], ["Hf", 0.1277, 0.652, 0.7405], ["Hf", 0.7836, 0.2146, 0.8677], ["O", 0.543, 0.9615, 0.7218], ["O", 0.09, 0.5573, 0.2399], ["O", 0.2492, 0.0863, 0.1759], ["O", 0.2589, 0.4647, 0.7737], ["O", 0.1846, 0.6963, 0.3909], ["Hf", 0.9754, 0.4418, 0.563], ["O", 0.6202, 0.8676, 0.4902], ["Hf", 0.9226, 0.8573, 0.7533], ["Hf", 0.1752, 0.2163, 0.5364], ["O", 0.2083, 0.2059, 0.883], ["O", 0.4955, 0.0387, 0.063], ["Hf", 0.1065, 0.3477, 0.8376], ["O", 0.8848, 0.4019, 0.2156], ["O", 0.8897, 0.7126, 0.8649], ["O", 0.3321, 0.2447, 0.6327], ["O", 0.5134, 0.4469, 0.9364], ["Hf", 0.8704, 0.7123, 0.0441], ["O", 0.9707, 0.7238, 0.6328], ["N", 0.3685, 0.4545, 0.4802], ["Hf", 0.3981, 0.5215, 0.6552], ["N", 0.7674, 0.6797, 0.5281], ["Hf", 0.7192, 0.7621, 0.3674], ["O", 0.1766, 0.9022, 0.4996], ["O", 0.8504, 0.6732, 0.2327], ["O", 0.9677, 0.5961, 0.4621], ["O", 0.8049, 0.8792, 0.0639], ["O", 0.0354, 0.7476, 0.1086], ["Hf", 0.5712, 0.9891, 0.8967], ["Hf", 0.45, 0.28, 0.4915], ["Hf", 0.1437, 0.8217, 0.984], ["Hf", 0.6631, 0.969, 0.1537], ["O", 0.2757, 0.8273, 0.1025], ["B", 0.8423, 0.9635, 0.9756], ["N", 0.111, 0.3783, 0.4453], ["O", 0.1999, 0.9881, 0.9412], ["O", 0.9353, 0.5226, 0.9957], ["O", 0.3092, 0.449, 0.2437], ["O", 0.6165, 0.2596, 0.975], ["Hf", 0.0284, 0.7224, 0.3012], ["Hf", 0.6617, 0.0155, 0.5915], ["O", 0.6405, 0.5996, 0.3131], ["Hf", 0.0768, 0.0759, 0.8352], ["N", 0.1977, 0.0558, 0.669], ["N", 0.2858, 0.1554, 0.4059]]}, "structure_after_r2scan": {"lattice_angstrom": [[11.198, 0.168, -0.132], [0.168, 11.207, -0.047], [-0.132, -0.047, 11.175]], "sites_fractional": [["O", 0.0187, 0.5067, 0.7562], ["O", 0.0981, 0.2933, 0.2066], ["O", 0.4195, 0.6219, 0.8209], ["O", 0.8978, 0.1312, 0.2477], ["N", 0.7186, 0.6013, 0.028], ["O", 0.2452, 0.6479, 0.6103], ["Hf", 0.9234, 0.9977, 0.3564], ["Hf", 0.8217, 0.536, 0.8362], ["Hf", 0.6456, 0.7407, 0.6311], ["O", 0.5198, 0.1206, 0.5536], ["Hf", 0.5478, 0.2454, 0.1522], ["O", 0.654, 0.1249, 0.2224], ["N", 0.0322, 0.124, 0.4479], ["Hf", 0.2838, 0.2601, 0.2435], ["Hf", 0.4947, 0.4779, 0.3331], ["O", 0.6035, 0.3848, 0.4586], ["Hf", 0.3274, 0.5244, 0.945], ["O", 0.574, 0.8299, 0.9518], ["N", 0.9669, 0.2368, 0.8807], ["O", 0.4033, 0.6506, 0.3383], ["Hf", 0.9608, 0.2722, 0.3295], ["Hf", 0.9074, 0.1618, 0.5899], ["Hf", 0.3293, 0.7623, 0.4856], ["O", 0.522, 0.3909, 0.6662], ["N", 0.7129, 0.3909, 0.8488], ["N", 0.8588, 0.3184, 0.4916], ["Hf", 0.4116, 0.7625, 0.2002], ["O", 0.1075, 0.8192, 0.7946], ["O", 0.6023, 0.413, 0.1838], ["N", 0.7467, 0.0441, 0.9481], ["B", 0.9073, 0.6975, 0.5211], ["O", 0.4274, 0.0997, 0.8522], ["O", 0.1997, 0.6587, 0.9211], ["O", 0.175, 0.4276, 0.993], ["Hf", 0.2192, 0.9986, 0.3286], ["O", 0.7722, 0.9174, 0.2895], ["Hf", 0.7419, 0.519, 0.1896], ["N", 0.458, 0.2853, 0.3072], ["O", 0.7544, 0.8795, 0.6936], ["B", 0.2251, 0.9521, 0.5993], ["N", 0.7438, 0.1861, 0.6875], ["O", 0.9147, 0.7986, 0.4279], ["O", 0.9616, 0.0251, 0.7035], ["Hf", 0.3246, 0.1047, 0.0034], ["Hf", 0.6959, 0.3611, 0.6194], ["Hf", 0.0419, 0.4421, 0.1175], ["B", 0.6073, 0.3708, 0.9189], ["O", 0.3724, 0.2599, 0.0809], ["O", 0.343, 0.9015, 0.6199], ["O", 0.6669, 0.6395, 0.7827], ["Hf", 0.3895, 0.0752, 0.6811], ["N", 0.9673, 0.9478, 0.9319], ["Hf", 0.5647, 0.6527, 0.9349], ["Hf", 0.212, 0.5114, 0.3856], ["O", 0.3541, 0.8796, 0.3435], ["O", 0.4287, 0.6339, 0.065], ["O", 0.8157, 0.4823, 0.661], ["O", 0.0649, 0.9073, 0.2814], ["O", 0.5753, 0.8283, 0.2182], ["O", 0.0493, 0.2847, 0.6623], ["O", 0.4785, 0.6737, 0.5805], ["O", 0.811, 0.0416, 0.4954], ["Hf", 0.1317, 0.6483, 0.7428], ["Hf", 0.7861, 0.2149, 0.8682], ["O", 0.5474, 0.9619, 0.7186], ["O", 0.0816, 0.5546, 0.2411], ["O", 0.2526, 0.0851, 0.1725], ["O", 0.2581, 0.4697, 0.7746], ["O", 0.1842, 0.6958, 0.3882], ["Hf", 0.9713, 0.441, 0.5639], ["O", 0.6185, 0.8669, 0.4876], ["Hf", 0.9237, 0.8565, 0.7569], ["Hf", 0.1738, 0.2166, 0.5342], ["O", 0.2084, 0.2045, 0.8833], ["O", 0.4987, 0.0392, 0.0602], ["Hf", 0.105, 0.3481, 0.8383], ["O", 0.8824, 0.4017, 0.2106], ["O", 0.8802, 0.7159, 0.8657], ["O", 0.3315, 0.2431, 0.6307], ["O", 0.5115, 0.4469, 0.9372], ["Hf", 0.8679, 0.7111, 0.045], ["O", 0.9738, 0.7257, 0.6348], ["N", 0.3657, 0.4555, 0.4813], ["Hf", 0.3987, 0.5238, 0.6575], ["N", 0.7721, 0.6815, 0.5274], ["Hf", 0.7206, 0.7622, 0.3654], ["O", 0.1782, 0.9037, 0.4967], ["O", 0.8469, 0.6728, 0.2318], ["O", 0.9727, 0.595, 0.4651], ["O", 0.8127, 0.8831, 0.0663], ["O", 0.0338, 0.7451, 0.1086], ["Hf", 0.5769, 0.9924, 0.8938], ["Hf", 0.4474, 0.2798, 0.491], ["Hf", 0.1408, 0.8237, 0.9879], ["Hf", 0.6641, 0.9674, 0.1524], ["O", 0.271, 0.8291, 0.1126], ["B", 0.8497, 0.9651, 0.9779], ["N", 0.1066, 0.3759, 0.4462], ["O", 0.2071, 0.9838, 0.9393], ["O", 0.9365, 0.5233, 0.9932], ["O", 0.3, 0.4487, 0.2459], ["O", 0.6179, 0.2591, 0.9749], ["Hf", 0.0275, 0.7233, 0.2993], ["Hf", 0.6639, 0.0142, 0.5884], ["O", 0.6383, 0.601, 0.3134], ["Hf", 0.0817, 0.0743, 0.8347], ["N", 0.1983, 0.0561, 0.6688], ["N", 0.2843, 0.1569, 0.4018]]}, "run_times": ["r²SCAN and HSE06 on the channel's crystal in our DFT code (8 atoms): 26 s on 16 vCPUs (Intel Xeon).", "melt, quench and vibrations of the glass with PET-MAD, 6 runs (108 atoms): 950 to 2,471 s each on 4 vCPUs (AMD EPYC, Intel Xeon).", "r²SCAN relaxation of the glass in our DFT code, 6 runs (108 atoms): 266 to 826 s each on 16 vCPUs (AMD EPYC, Intel Xeon).", "levels of the glass in our DFT code, once with HSE06 and twice with dielectric-dependent PBE0, 6 runs (108 atoms): 494 to 884 s each on 16 vCPUs (AMD EPYC, Intel Xeon).", "melt and quench of the insulator on the channel with PET-MAD, 10 runs (219 atoms): 576 to 1,188 s each on 16 vCPUs (AMD EPYC, Intel Xeon).", "r²SCAN relaxation of the stack in our DFT code, 10 runs (219 atoms): 165 to 407 s each on 16 vCPUs (AMD EPYC, Intel Xeon)."]}